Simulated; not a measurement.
{"formula": "EuTiF6", "space_group": "Fm-3m", "property": "relaxed structure and formation energy", "method": {"name": "r²SCAN", "program": "dft", "known_error": "On oxides and halides in our tests, it missed measured formation enthalpies by 0.07 eV per atom and volumes by 1% on average. Its competing phases and elements may have used any of our builds. Put on one zero, their energies agreed within 0.13 meV per atom in nine of ten, but about one magnetic run in fifty ended in another state."}, "notes": ["A learned potential took the relaxation's first steps, and DFT finished it. No distortion of lower symmetry was looked for, except any that an order of spins or orbitals brings, so the crystal may be unstable against one.", "The hull is built from a list of measured and predicted phases of these elements, in the same method. Most of those were relaxed by a learned potential and then loosely by DFT, which in a few left the potential's cell as it was.", "In our tests the cohesive energies of 22 transition metals missed by 0.4 eV per atom on average, and a compound carries its elements' errors in proportion.", "r²SCAN can make the volume of a compound of divalent Eu 5% too small.", "r²SCAN can choose the wrong magnetic order, or give one to a crystal that really has none."], "structure": {"cell": {"a": 8.5}, "sites": [["Eu", "4a", 0, 0, 0], ["Ti", "4b", 0.5, 0.5, 0.5], ["F", "24e", 0.2772, 0, 0]], "relaxed_in": "r²SCAN", "before_relaxation": {"source": "a calculated one, made by putting other elements into a structure from the Materials Project or the Crystallography Open Database and relaxing it with the learned potential PET-OMat", "space_group": "Fm-3m", "cell": {"a": 8.6}, "sites": [["Eu", "4a", 0, 0, 0], ["Ti", "4b", 0.5, 0.5, 0.5], ["F", "24e", 0.2769, 0, 0]]}}, "values": {"formation_energy_eV_per_atom": -3.891, "energy_above_hull_meV_per_atom": 6, "cohesive_energy_eV_per_atom": 5.41, "band_gap_eV": 0.18, "gap_is_direct": true, "least_direct_gap_eV": 0.18, "density_g_per_cm3": 3.39, "volume_Å3_per_atom": 19.19, "magnetic_order": "ferromagnetic", "kind_of_order_is_decided_in_this_method": true, "net_moment_μB_per_formula_unit": 7.0, "dimensions_of_bonding": 3, "is_polar": false, "nearest_neighbours_Å": {"Ti–F": 1.89, "Eu–F": 2.36}, "neighbours": {"Eu": "6 F at 2.36 Å [EuF₆ octahedron]", "Ti": "6 F at 1.89 Å [TiF₆ octahedron]", "F": "1 Ti at 1.89 Å and 1 Eu at 2.36 Å"}, "lowest_mixture_of_other_formulas": [{"formula": "Eu2TiF8", "space_group": "C2/m", "share_of_atoms": 0.688, "formation_energy_eV_per_atom": -4.021, "structure_is_by_analogy": true}, {"formula": "TiF4", "space_group": "Pnma", "share_of_atoms": 0.312, "formation_energy_eV_per_atom": -3.623, "structure_is_from": "the Materials Project"}], "energy_above_that_mixture_meV_per_atom": 6}, "notes_on_the_results": {"notes": ["Through its 6 F, Eu shares corners with 6 Ti. Through its 6 F, Ti shares corners with 6 Eu.", "The formation energy is relative to distorted bcc Eu (antiferromagnetic in r²SCAN), ω-Ti (lower in r²SCAN than its usual form) and F₂ molecules.", "Another structure of this formula, one built by analogy with a form of BaTiF₆, in space group R-3m, lies 1 meV per atom below the crystal, which counts as a tie, and its volume is about 34% smaller.", "The relaxed crystal is itself among the listed phases, one built by analogy with a form of CaTiF₆.", "The band gap is direct, at Γ. Both edges of the gap belong to the majority spin. r²SCAN puts europium's filled 4f states too high, so the real gap may be much wider than r²SCAN's."]}, "run_times": {"relaxation_and_ground_state": ["r²SCAN single point, 8 runs (spin-polarised): from 8 s (16 atoms, 64 k-points, light settings) to 15 s (8 atoms, 8×8×8 k-mesh) on 4 vCPUs, summing to 82 s.", "r²SCAN single point, 3 runs (spin-polarised): from 8 s (16 atoms, 256 k-points) to 2.2 min (32 atoms, 128 k-points) on 16 vCPUs, summing to 2.6 min.", "r²SCAN relaxation (8 atoms, 5×5×5 k-mesh, spin-polarised, 4 steps): 12 s on 4 vCPUs (Intel Xeon).", "r²SCAN relaxation (32 atoms, 49 k-points, spin-polarised, 5 steps): 68 s on 16 vCPUs (Intel Xeon).", "r²SCAN single point with band energies, 2 runs (8 atoms, 8×8×8 k-mesh, spin-polarised): 15 s (bands at 12 k-points) and 24 s (bands at 47 k-points) on 4 vCPUs (Intel Xeon).", "Together these used 69 vCPU-minutes."]}}